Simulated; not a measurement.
{"formula": "Yb5Ir3", "space_group": "P4/ncc", "property": "Mössbauer parameters", "of": {"nucleus": "193Ir"}, "method": {"name": "r²SCAN", "program": "dft", "known_error": "These runs use the DFT code's usual PAW data, as the ground state did."}, "notes": ["The hyperfine field rests on the calculated magnetic order, leaves out its orbital and dipolar parts, which can be as large, and isn't given as a value. It has hardly been tested at this nucleus, and may be several times off.", "Spin–orbit coupling is left out, which can move the gradients at and beside Yb and Ir. In our tests it moved some heavy elements' by next to nothing, and Bi's in Bi₂Se₃ by over half.", "The gradients are those of the magnetic state, whose order, uneven filling of the orbitals or slight distortion can give a site a gradient or an asymmetry that the structure's symmetry forbids.", "The remaining notes are on the crystal's structure and ground state.", "r²SCAN binds trivalent Yb too weakly, by about 0.6 eV for each Yb atom beyond its usual error, and divalent YbCl₂ by 0.4, in our tests against measurement. It also puts Yb's filled 4f levels too high, which narrows the gap of a compound of divalent Yb or closes it.", "r²SCAN can give a metal moments that are too large, or that the real one lacks, and can choose the wrong order."], "caution": "The crystal's structure or ground state is in some doubt; see the notes after the results.", "values": {"sites": {"Ir1": {"isomer_shift_mm_per_s": 1.92, "quadrupole_splitting_mm_per_s": -4.23, "Vzz_1e21_V_per_m2": -27.4, "asymmetry": 0, "Vzz_axis": "along c (towards a neighbouring Ir)", "contact_hyperfine_field_T": null}, "Ir2": {"isomer_shift_mm_per_s": 2.61, "quadrupole_splitting_mm_per_s": -1.24, "Vzz_1e21_V_per_m2": -7.99, "asymmetry": 0.22, "Vzz_axis": "at 69° to its shortest bond (to Yb)", "contact_hyperfine_field_T": null}}, "mean_isomer_shift_mm_per_s": 2.38}, "structure": {"origin_choice": 2, "cell": {"a": 10.768, "c": 6.216}, "sites": [["Yb", "4b", 0.75, 0.25, 0], ["Yb", "16g", 0.0405, 0.1645, 0.132], ["Ir", "4c", 0.25, 0.25, 0.3841], ["Ir", "8f", 0.0959, 0.9041, 0.25]], "relaxed_in": "r²SCAN", "starting_structure": "a calculated one from the Materials Project"}, "ground_state": {"method": "r²SCAN", "program": "dft", "energy_above_hull_meV_per_atom": 0, "magnetic_order": "antiferromagnetic", "kind_of_order_is_decided_in_this_method": false}, "notes_on_the_results": {"notes": ["The parameters are for atoms at rest. Velocities are for the γ ray of 73 keV. The splitting has the sign of eQVzz, for the ground level's tabulated quadrupole moment Q of +751 mb (Stone, IAEA, INDC(NDS)-0833, 2021). A site's number counts its element's sites in the structure's order.", "At Ir1 the calculation gives a contact hyperfine field of zero.", "At Ir2 the calculation gives a contact hyperfine field of size 3.0 T.", "The isomer shift is against Ir metal, from the density at the nucleus by a straight line that is fitted to the measured shifts of 7 sites. So few sites make the known error itself unsure, and five of them are complex ions, which we calculated in salts of our own choice.", "The remaining notes are on the crystal's structure and ground state.", "Learned potentials relaxed some other structures of this formula and put them higher, and DFT didn't calculate them, so one may still be lower.", "The magnetic order is undecided, since the lowest states are too close to rank with confidence.", "Spin–orbit coupling takes the ground state's density of states at the Fermi level from 2.55 to 3.56 per eV per atom. So large a change may come from a sharp peak, and is then unreliable.", "Spin–orbit coupling takes the ground state's largest spin moment from 0.42 to 0.29 μB."]}, "run_times": {"this_property": ["r²SCAN single point with electric field gradients (32 atoms, 160 k-points, spin-polarised): 11 min on 16 vCPUs (Intel Xeon).", "r²SCAN single point with electric field gradients on a coarser k-mesh as a check (32 atoms, 72 k-points, spin-polarised): 3.4 min on 16 vCPUs (Intel Xeon).", "Together these used 3.9 vCPU-hours."]}}